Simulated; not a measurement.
{"formula": "Sr4CoSbO8", "space_group": "Cmmm", "property": "effective masses", "method": {"name": "r²SCAN+U without spin–orbit coupling or phonons, as the bare bands' conductivity masses, averaged over each edge's carriers at 300 K", "program": "The DFT code and BoltzTraP2 26.3.1"}, "notes": ["A carrier's mass is the harmonic mean over directions.", "The distance to the next band is the least at one k-point, among the states within 0.1 eV of the edge.", "The masses are averaged over magnetic domains.", "The moments are held in their order, which a real crystal may have lost at 300 K. Another order, even of nearly the same energy, can halve or double a heavy mass.", "These masses can depend strongly on the U, and with the same U two codes differed by a quarter in one of our tests. Real carriers in such a crystal may hop as small polarons, which are left out.", "The remaining notes are on the crystal's structure and ground state.", "In our tests on oxides, the gap in r²SCAN with a U missed measured ones by 0.5 eV on average, and was about as often too wide as too narrow.", "r²SCAN+U can choose the wrong magnetic order, or give one to a crystal that really has none."], "caution": "Some of these results are doubtful; see the notes after them.", "values": {"electron_mass_mₑ": 19, "electron_masses_by_direction_mₑ": {"along b": 12, "along a": 23, "along c": 33}, "electron_density_of_states_mass_mₑ": 11, "effective_density_of_conduction_states_at_300_K_per_cm3": 9.8e+20, "distance_to_the_next_conduction_band_of_its_spin_eV": 0.0, "hole_mass_mₑ": 6.2, "hole_masses_by_direction_mₑ": {"along c": 6.0, "along b": 6.1, "along a": 6.3}, "hole_density_of_states_mass_mₑ": 7.6, "effective_density_of_valence_states_at_300_K_per_cm3": 5.2e+20, "distance_to_the_next_valence_band_of_its_spin_eV": 0.32}, "structure": {"cell": {"a": 5.641, "b": 12.405, "c": 5.635}, "sites": [["Sr", "4i", 0, 0.3553, 0], ["Sr", "4j", 0, 0.142, 0.5], ["Co", "2a", 0, 0, 0], ["Sb", "2c", 0.5, 0, 0.5], ["O", "4i", 0, 0.1568, 0], ["O", "4j", 0, 0.3383, 0.5], ["O", "8o", 0.2547, 0, 0.2549]], "relaxed_in": "r²SCAN+U (U = 2.3 eV on Co)", "starting_structure": "a calculated one, made by putting other elements into a structure from the Materials Project or the Crystallography Open Database and relaxing it with the learned potential PET-OMat"}, "ground_state": {"method": "r²SCAN+U", "program": "dft", "energy_above_hull_meV_per_atom": 0, "magnetic_order": "antiferromagnetic", "kind_of_order_is_decided_in_this_method": false}, "notes_on_the_results": {"notes": ["The gap of these bands, 1.82 eV, is well under HSE06's, 3.11, but HSE06 can overstate the gaps of such compounds, so either may be the nearer.", "The magnetic cell is twice as large as the crystal's primitive cell. That folds the bands, so the next band can be the same one, brought from another wavevector."], "on_the_method": {"known_error": "We have no test on magnets or on bands as narrow as its electrons' and holes', whose masses depend strongly on the functional and the U, and whose real carriers often hop as small polarons."}}, "run_times": {"this_property": ["r²SCAN+U single point with band energies, 4 runs (28 atoms, 120 k-points, spin-polarised): from 31 s (bands at 44 k-points) to 2.2 min (bands at 289 k-points) on 16 vCPUs (AMD EPYC), summing to 6.7 min.", "BoltzTraP2, band interpolation and Boltzmann transport (28 atoms, 8 bands, 293 irreducible k-points): 5 s on 4 vCPUs (AMD EPYC).", "Together these used 1.8 vCPU-hours."]}}